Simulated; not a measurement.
{"material": "amorphous SiO₂/largely crystalline HfO₂ with an oxide layer of 75% Lu and 25% Sn", "family": "dipole layers between amorphous silica and largely crystalline hafnia", "design": {"dopant": "Sn", "codopant": "Lu", "share": 75}, "added_cations_1e14_per_cm2": {"Lu": 5.44, "Sn": 1.81}, "method": "Learned potentials made this structure. NEP89 quenched the two films, and PET-MAD relaxed them, and then, with every mass set to 25 u, melted the middle of the stack at 5000 K, held it at 3200 K for 4.5 ps, cooled it to 1400 K in 9 ps and then to 100 K, and relaxed it. r²SCAN at 500 eV (PAW, Γ point, dipole correction) then relaxed it for up to 12 steps, towards 0.12 eV/Å. Atoms tagged 0 stayed where the potentials put them, and those tagged 2 moved as one body. The undoped stacks' and crystalline oxides' values were calculated beforehand in the DFT code, with the same PAW files. A threshold shift is the vacuum step of a blank, which is the same stack with a layer of HfO₂, less this stack's.", "check_against_measurements": "This method missed its check: for six elements, differences between mean shifts were 0.32 V off, where 0.25 was allowed and predicting no change gives 0.44. That supports a large change's direction, and not its size. The other quantities are unchecked. No measured shift was compared for Lu. No measured shift was compared for Sn.", "limits": "There is no silicon channel, gate metal or fixed charge, and the layer was put at the interface by hand. The potentials have no explicit long-range electrostatics. PET-MAD's energies favour large dipoles more than r²SCAN's do, so it probably exaggerates differences between layers. The slab's free faces can set its gap. The melt's height is fixed by an assumed volume for each oxide, which the added thickness mostly repeats.", "note": "This is one small glass. Its step scatters from glass to glass by 0.6 to 1.2 V, depending on the layer, so only the mean of many is a prediction. A state's shares are as the DFT code divides it among the atoms, and another division would give other shares.", "zero_of_the_shifts": "The blank only adds HfO₂ to HfO₂, which should shift nothing, yet its vacuum step lies 0.26 ± 0.05 V from that of the stack with no layer, for an unknown cause. So the zero of these shifts is unsure by about that much, and those from the blank were mostly more negative than the measured ones.", "threshold_shift_of_all_cells_V": {"mean": -0.332, "standard_error": 0.072, "cells": 120, "mean_from_the_stack_with_no_layer": -0.061}, "r2SCAN": {"vacuum_step_hafnia_less_silica_eV": 1.925, "slab_gap_eV": 3.284, "highest_filled_state_shares": {"Si": 0.0, "O": 0.95, "Hf": 0.05, "Lu": 0.0, "Sn": 0.0}, "lowest_empty_state_shares": {"Si": 0.19, "O": 0.65, "Hf": 0.02, "Lu": 0.02, "Sn": 0.13}, "threshold_shift_V": -2.322, "largest_force_left_eV_per_angstrom": 0.093, "dopants": {"Lu": {"effective_coordination_number": 5.71, "oxygen_bond_angstrom": 2.222, "share_of_its_oxygens_on_Si": 0.57, "share_of_its_oxygens_on_Hf": 0.54}, "Sn": {"effective_coordination_number": 5.45, "oxygen_bond_angstrom": 2.035, "share_of_its_oxygens_on_Si": 0.6, "share_of_its_oxygens_on_Hf": 0.6}}, "Si_O_Si_bridges": 36, "oxygens_on_one_Si": 23, "O_O_bonds": 0}, "structure_from_the_learned_potentials": {"cell_angstrom": [10.5, 10.5, 30.0], "elements": "Si O O Si Si Si Si O O Si Si O Si O O O O O O Si O O Si O O O O Si O Si O Si O O O O O O Si O O O Si O Si O Si Si O Si O Si Si O O Si O O O O O O O Si O Si O O O O O O O O O O Hf O O O O O O Hf Hf O Hf Hf Hf Hf O Hf O O Hf Hf Hf O O O O O O Hf Hf O O O O O O O Hf O O Hf O O O O O Hf O Hf O O O O O O O Hf O Hf O Hf Hf O O O Hf O Hf Hf Lu Lu O O O O O O Lu O Sn Lu O O O Lu Sn O O Lu O", "tags": "111001111100101010001101100110101000101010111000011100101001101101110101111211211211111112111211211121221121112122111221211122121221121121112211111111111111111111111", "positions_angstrom": [[9.958, 8.049, 16.201], [4.071, 5.757, 12.733], [3.384, 7.972, 11.52], [3.596, 3.694, 6.629], [5.059, 10.08, 8.449], [7.234, 3.266, 9.464], [0.246, 3.286, 12.57], [6.552, 8.37, 11.656], [0.051, 9.341, 15.36], [3.812, 9.502, 11.386], [6.963, 6.134, 8.216], [6.933, 4.547, 8.507], [9.564, 9.695, 10.939], [4.485, 0.013, 5.238], [2.954, 0.808, 15.656], [4.47, 0.942, 7.753], [10.473, 9.266, 12.198], [0.477, 1.61, 7.896], [4.698, 9.013, 7.301], [1.615, 8.083, 7.088], [1.723, 6.724, 13.293], [10.407, 5.92, 9.315], [4.222, 6.594, 6.582], [7.784, 3.614, 10.873], [8.475, 0.174, 11.706], [10.227, 4.294, 7.238], [6.672, 10.283, 8.615], [4.604, 4.982, 14.057], [2.176, 5.76, 10.81], [5.058, 1.201, 6.236], [0.014, 4.466, 11.427], [3.952, 9.093, 5.837], [10.206, 0.085, 9.749], [4.401, 7.62, 5.301], [2.312, 8.982, 5.879], [0.42, 6.954, 7.015], [8.366, 8.175, 16.516], [8.428, 6.353, 7.514], [2.809, 6.57, 12.113], [5.656, 6.439, 7.324], [7.935, 9.883, 14.332], [4.059, 3.789, 8.177], [2.574, 1.562, 11.591], [2.501, 10.461, 11.456], [4.314, 2.544, 9.154], [4.502, 2.638, 5.785], [7.608, 0.792, 7.716], [0.862, 3.185, 7.713], [8.03, 2.126, 8.588], [7.68, 7.513, 10.846], [4.764, 10.11, 12.571], [0.914, 4.974, 10.161], [9.959, 5.845, 7.754], [2.048, 3.235, 6.613], [8.792, 8.504, 10.168], [10.395, 0.1, 8.15], [6.826, 6.938, 9.584], [1.39, 3.783, 9.14], [3.802, 5.15, 5.981], [4.424, 9.796, 9.874], [8.722, 4.906, 14.021], [8.996, 0.065, 7.287], [7.659, 2.878, 15.22], [4.865, 6.857, 16.434], [0.916, 9.347, 7.889], [6.644, 2.605, 16.412], [3.419, 2.062, 12.84], [3.353, 4.418, 14.962], [6.688, 1.162, 6.4], [0.778, 4.188, 13.789], [2.917, 7.122, 7.497], [5.77, 2.462, 9.698], [0.299, 1.591, 15.138], [1.479, 1.943, 17.732], [9.129, 10.003, 20.062], [6.745, 0.314, 24.761], [8.158, 4.476, 19.138], [4.105, 2.756, 20.374], [8.675, 6.09, 23.121], [3.943, 5.324, 20.097], [3.563, 3.185, 17.951], [9.939, 4.05, 22.38], [1.257, 4.115, 16.371], [8.308, 0.912, 18.965], [0.706, 0.372, 16.639], [5.363, 10.396, 15.285], [2.84, 1.55, 19.282], [4.886, 1.541, 14.049], [0.138, 2.387, 21.367], [5.272, 5.89, 23.631], [9.101, 7.558, 20.992], [5.711, 2.299, 21.68], [5.627, 8.292, 16.56], [3.585, 9.482, 23.589], [5.537, 10.082, 19.8], [10.316, 6.014, 21.793], [7.611, 7.668, 22.415], [3.802, 7.669, 21.44], [3.194, 2.069, 10.134], [3.824, 0.206, 20.688], [6.657, 4.892, 24.605], [1.103, 2.152, 11.779], [0.377, 7.591, 22.885], [5.505, 9.933, 23.571], [0.753, 4.367, 18.399], [6.169, 6.23, 21.836], [7.419, 2.757, 22.672], [7.32, 6.259, 19.069], [7.056, 9.625, 18.352], [4.926, 5.888, 17.721], [1.997, 2.553, 22.506], [4.144, 8.406, 18.893], [2.749, 0.625, 22.334], [6.07, 7.961, 23.741], [7.111, 1.18, 17.04], [5.118, 6.989, 20.204], [6.515, 3.887, 20.252], [6.39, 0.346, 21.954], [4.631, 4.177, 22.608], [0.009, 7.99, 17.742], [3.518, 6.622, 24.133], [2.94, 4.166, 21.604], [5.075, 2.534, 15.859], [2.816, 2.789, 16.191], [8.553, 9.348, 23.032], [9.897, 0.882, 22.476], [4.348, 0.478, 18.182], [8.91, 2.477, 24.71], [6.502, 8.494, 20.656], [1.846, 5.716, 22.099], [4.465, 1.368, 23.158], [3.951, 9.702, 16.721], [9.478, 0.35, 17.457], [8.187, 1.006, 23.592], [9.463, 2.44, 13.073], [10.232, 9.318, 21.727], [8.311, 4.133, 23.806], [9.203, 2.538, 19.848], [1.384, 0.902, 20.534], [6.452, 1.367, 19.779], [2.468, 7.749, 22.889], [1.464, 9.68, 22.637], [5.036, 4.16, 18.876], [1.976, 7.916, 18.724], [7.53, 3.529, 12.962], [9.832, 0.239, 13.651], [8.415, 6.513, 11.815], [10.369, 6.743, 15.332], [2.077, 9.633, 17.59], [9.412, 4.12, 17.528], [5.471, 3.736, 13.571], [9.973, 5.272, 19.81], [9.727, 3.575, 15.368], [5.31, 6.068, 15.066], [6.82, 10.027, 12.631], [1.884, 5.999, 15.445], [1.572, 3.452, 20.03], [6.537, 1.463, 13.032], [6.702, 3.659, 17.66], [9.99, 6.23, 13.126], [7.122, 9.752, 16.234], [1.071, 8.207, 20.359], [1.771, 6.027, 18.056], [8.51, 8.081, 18.956], [3.331, 7.511, 16.211]]}, "structure_after_r2SCAN": {"cell_angstrom": [10.5, 10.5, 30.0], "elements": "Si O O Si Si Si Si O O Si Si O Si O O O O O O Si O O Si O O O O Si O Si O Si O O O O O O Si O O O Si O Si O Si Si O Si O Si Si O O Si O O O O O O O Si O Si O O O O O O O O O O Hf O O O O O O Hf Hf O Hf Hf Hf Hf O Hf O O Hf Hf Hf O O O O O O Hf Hf O O O O O O O Hf O O Hf O O O O O Hf O Hf O O O O O O O Hf O Hf O Hf Hf O O O Hf O Hf Hf Lu Lu O O O O O O Lu O Sn Lu O O O Lu Sn O O Lu O", "tags": "111001111100101010001101100110101000101010111000011100101001101101110101111211211211111112111211211121221121112122111221211122121221121121112211111111111111111111111", "positions_angstrom": [[9.909, 8.038, 16.125], [4.052, 5.728, 12.664], [3.336, 7.944, 11.468], [3.596, 3.694, 6.629], [5.059, 10.08, 8.449], [7.229, 3.265, 9.457], [0.193, 3.236, 12.503], [6.568, 8.347, 11.671], [0.011, 9.311, 15.268], [3.764, 9.472, 11.351], [6.963, 6.134, 8.216], [6.933, 4.547, 8.507], [9.518, 9.68, 10.897], [4.485, 0.013, 5.238], [2.948, 0.781, 15.554], [4.47, 0.942, 7.753], [10.435, 9.241, 12.141], [0.477, 1.61, 7.896], [4.698, 9.013, 7.301], [1.615, 8.083, 7.088], [1.709, 6.705, 13.279], [10.403, 5.925, 9.306], [4.222, 6.594, 6.582], [7.778, 3.619, 10.86], [8.417, 0.14, 11.649], [10.227, 4.294, 7.238], [6.672, 10.283, 8.615], [4.559, 4.961, 14.008], [2.139, 5.741, 10.802], [5.058, 1.201, 6.236], [-0.042, 4.42, 11.367], [3.952, 9.093, 5.837], [10.191, 0.088, 9.738], [4.401, 7.62, 5.301], [2.312, 8.982, 5.879], [0.42, 6.954, 7.015], [8.321, 8.168, 16.423], [8.428, 6.353, 7.514], [2.781, 6.55, 12.097], [5.656, 6.439, 7.324], [7.91, 9.891, 14.293], [4.059, 3.789, 8.177], [2.514, 1.52, 11.547], [2.451, 10.424, 11.386], [4.307, 2.551, 9.162], [4.502, 2.638, 5.785], [7.608, 0.792, 7.716], [0.862, 3.185, 7.713], [8.03, 2.126, 8.588], [7.674, 7.512, 10.822], [4.72, 10.067, 12.523], [0.887, 4.963, 10.153], [9.959, 5.845, 7.754], [2.048, 3.235, 6.613], [8.756, 8.504, 10.095], [10.395, 0.1, 8.15], [6.798, 6.932, 9.579], [1.39, 3.783, 9.14], [3.802, 5.15, 5.981], [4.405, 9.764, 9.85], [8.708, 4.865, 13.963], [8.996, 0.065, 7.287], [7.608, 2.843, 15.152], [4.853, 6.841, 16.346], [0.916, 9.347, 7.889], [6.585, 2.593, 16.347], [3.331, 2.019, 12.809], [3.303, 4.424, 14.911], [6.688, 1.162, 6.4], [0.748, 4.125, 13.714], [2.917, 7.122, 7.497], [5.766, 2.465, 9.688], [0.301, 1.56, 15.061], [1.442, 1.887, 17.638], [9.087, 10.007, 19.969], [6.7, 0.307, 24.662], [8.095, 4.483, 19.041], [4.064, 2.755, 20.272], [8.63, 6.084, 23.022], [3.892, 5.325, 19.998], [3.488, 3.184, 17.851], [9.894, 4.043, 22.281], [1.192, 4.078, 16.306], [8.276, 0.922, 18.887], [0.665, 0.326, 16.569], [5.365, 10.385, 15.191], [2.803, 1.536, 19.188], [4.827, 1.528, 14.002], [0.097, 2.384, 21.287], [5.228, 5.884, 23.532], [9.07, 7.553, 20.903], [5.668, 2.302, 21.584], [5.605, 8.28, 16.46], [3.54, 9.475, 23.49], [5.505, 10.078, 19.726], [10.268, 6.011, 21.708], [7.566, 7.662, 22.316], [3.772, 7.664, 21.346], [3.186, 2.036, 10.109], [3.795, 0.214, 20.591], [6.612, 4.885, 24.506], [1.04, 2.107, 11.688], [0.332, 7.584, 22.786], [5.46, 9.926, 23.472], [0.693, 4.357, 18.327], [6.135, 6.214, 21.736], [7.374, 2.75, 22.572], [7.279, 6.268, 18.973], [7.015, 9.612, 18.27], [4.903, 5.872, 17.629], [1.952, 2.547, 22.407], [4.095, 8.382, 18.796], [2.704, 0.618, 22.234], [6.026, 7.954, 23.642], [7.068, 1.177, 16.978], [5.095, 6.972, 20.119], [6.464, 3.89, 20.155], [6.345, 0.339, 21.855], [4.586, 4.17, 22.509], [-0.027, 8.014, 17.659], [3.473, 6.615, 24.034], [2.899, 4.165, 21.512], [5.025, 2.519, 15.794], [2.742, 2.753, 16.1], [8.508, 9.341, 22.933], [9.852, 0.875, 22.377], [4.319, 0.464, 18.088], [8.865, 2.471, 24.611], [6.476, 8.486, 20.565], [1.801, 5.71, 21.999], [4.42, 1.361, 23.058], [3.927, 9.688, 16.638], [9.43, 0.347, 17.358], [8.142, 0.999, 23.492], [9.411, 2.389, 13.002], [10.188, 9.318, 21.645], [8.266, 4.126, 23.707], [9.167, 2.537, 19.755], [1.35, 0.903, 20.442], [6.421, 1.363, 19.687], [2.423, 7.742, 22.79], [1.419, 9.674, 22.538], [4.966, 4.139, 18.787], [1.955, 7.9, 18.64], [7.48, 3.497, 12.946], [9.814, 0.211, 13.601], [8.452, 6.507, 11.745], [10.324, 6.718, 15.286], [2.054, 9.598, 17.484], [9.358, 4.08, 17.446], [5.404, 3.703, 13.506], [9.92, 5.275, 19.706], [9.694, 3.523, 15.322], [5.309, 6.044, 14.982], [6.779, 10.02, 12.624], [1.844, 5.986, 15.47], [1.531, 3.445, 19.933], [6.456, 1.45, 12.931], [6.648, 3.667, 17.57], [9.984, 6.185, 13.1], [7.086, 9.751, 16.183], [1.044, 8.205, 20.26], [1.705, 6.019, 17.928], [8.472, 8.077, 18.881], [3.321, 7.482, 16.117]]}, "run_times": ["melt and quench of 2 cells with the learned potential PET-MAD, 64 runs (165 atoms): 3,863 to 7,156 s each on 4 vCPUs (AMD EPYC).", "r²SCAN relaxation, 128 runs (165 atoms): 141 to 1,082 s each on 16 vCPUs (AMD EPYC, Intel Xeon).", "HSE06 single point, 4 runs (165 atoms): 471 to 678 s each on 16 vCPUs (AMD EPYC)."]}